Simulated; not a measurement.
{"step": "SiI3CH3* → CH3* + SiI3*", "face": "Cu(111)", "about": "Part of a network of reactions for the thermal atomic layer deposition of Cu on itself. The slab was cut from the crystal at rev-vdW-DF2's lattice (a = 3.608 Å), and is 6.2 Å thick, with its lowest 50% of atoms held. In rev-vdW-DF2's tests of this slab with Cl, CO and an adatom, a finer k-mesh than the energies' moved an energy of adsorption by up to 0.02 eV (1.4%), a wider cell (where the site was the same) by 0.03 eV (2.2%), and more held layers by 0.04 eV (3.0%), where the percentages are of those energies' mean size.", "method": "Plane-wave PAW DFT in our DFT code. rev-vdW-DF2 made the structures and vibrations, from starts that learned potentials proposed, and r²SCAN+rVV10, optB88-vdW and RPBE are single points on those structures. optB88-vdW is close kin to rev-vdW-DF2, so their agreement shows little, and RPBE has no dispersion, so it binds large fragments too weakly. A star marks what is adsorbed. Each fragment is alone in its cell on a clean face, where a film that grows is crowded and rough. Energies are electronic, with no zero-point energy unless they say so. The slab is Cu64, with its lowest 32 atoms held, in a cell of 0.90 nm² by 25 Å, with a dipole correction. Its k-mesh is 2×2 shifted for structures and 4×4 shifted for energies, which are extrapolated from a Gaussian smearing of 0.2 eV. Each energy had a search for lower electronic states. rev-vdW-DF2's also tested for a magnet, and the other methods have spin only where it found one. Wavenumbers are with the slab held still, so by the reduced mass the stretch of a bond to one of its atoms is too low, by up to about half where that atom is much the lighter. Reactants and products are each at their lowest found, and apart, from runs that aren't among those timed here. For a metal complex that any cycle doses, a whole silane, H2, O2, O3 and N2O, that is only among the forms in which it lands from the gas. Free molecules and solids were relaxed in rev-vdW-DF2 too, in cells and meshes of their own, and each method has one cutoff for them and the slab. Atoms count as bonded within 1.22 times the sum of their covalent radii plus 0.1 Å, and hollows of different stacking aren't told apart.", "search": "The learned potential PET-MAD began 36 scans and 80 guesses with the bonds half made, and refined the lowest. Another learned potential climbed from 32 copies of the lowest tops. DFT tried 4 of the lowest paths, and a lower one may exist. Moves between sites and conformers are taken to be faster than the step. One calculator jumped between all these structures, which is the likely cause of any warning on its trajectory's energy.", "known_errors": ["Against 15 barriers of small molecules on Ru, Rh, Ir and NiAl, derived from measurements (three are those of functionals that match molecular beams, one of them RPBE), the mean absolute error was 0.41 eV (46% of the mean size) in rev-vdW-DF2, 0.50 (55%) in r²SCAN+rVV10, 0.35 (39%) in optB88-vdW and 0.16 (18%) in RPBE. On average rev-vdW-DF2 put the 7 from the gas 0.56 eV (77%) too low, the 5 splittings on the surface 0.29 eV (31%) too low and the 3 recombinations 0.28 eV (22%) too high. In rev-vdW-DF2, 29 differences between them of over 0.2 eV (0.87 on average) were 58% off, and 86% had the right sign. So rev-vdW-DF2 missed our pass mark (0.2 eV and 25%, with differences under 50% off and 85% right in sign). RPBE met it. Trends between faces are barely tested. No measured case had a halogen, a precursor or a large ligand, or was on Mo or a silicide.", "A random 162 steps were searched again on PET-MAD alone, about three times as hard and from another seed. In rev-vdW-DF2 its top was over 0.1 eV lower (about 14% of a typical barrier) in 24, and that much higher in 11. Only 10 of the lower ones were converged saddles that lead to the products, and those were at most 0.5 eV lower.", "As a test of the program alone, VASP made r²SCAN+rVV10 single points on the same structures for 1099 steps of smaller fragments without spin. Its barriers differed from our DFT code's by a mean 0.004 eV (0.6% of their mean size), and by at most 0.03."], "outcome": "On the lowest proposed path DFT couldn't converge this step's saddle, so the barrier is only an estimate, which may be too high or too low. The top is no stationary point: DFT relaxed it with its reacting coordinates held where PET-MAD's path was highest, and with springs on any other bond within the adsorbate that was about to part. ", "reaction_energy_eV": {"rev-vdW-DF2": -0.08, "r²SCAN+rVV10": -0.27, "optB88-vdW": 0.03, "RPBE": 0.22, "range": "0.49 eV, 327% of their mean size (0.30 eV without RPBE)", "signs": "differ, but only by RPBE's"}, "in_rev-vdW-DF2": {"apart": {"SiI3CH3*": "I to 1 Cu (×3)", "CH3*": "C to 3 Cu", "SiI3*": "I to 1 Cu (×3); Si to 3 Cu"}, "at_the_top": {"bonds_to_the_slab_Å": {"I6–Cu(s)": [2.87], "I7–Cu(s)": [3.08], "I8–Cu(s)": [2.93]}, "own_bonds_Å": {"C1–H2": 1.1, "C1–H3": 1.1, "C1–H4": 1.1, "C1–Si5": 1.87, "Si5–I6": 2.52, "Si5–I7": 2.5, "Si5–I8": 2.5}, "bader_charge_e": 0.06, "bader_charges_e": {"C1": -0.72, "H2": 0.04, "H3": 0.04, "H4": 0.04, "Si5": 1.74, "I6": -0.34, "I7": -0.36, "I8": -0.37}, "work_function_eV": {"clean": 5.02, "with_it": 3.54}, "d_band_centre_of_the_bonded_atoms_when_clean_eV": -2.44, "largest_move_of_a_slab_atom_Å": 0.06, "wavenumbers_cm-1": "7 8 10 23 34 36 63 66 99 129 138 173 196 321 330 685 758 763 1222 1392 1393 2945 3033 3036", "structure_Å": "C1 0.00 0.00 5.62; H2 -0.30 0.97 6.05; H3 -0.70 -0.78 5.97; H4 1.02 -0.25 5.96; Si5 -0.03 0.09 3.75; I6 0.69 -2.11 2.77; I7 1.54 1.85 2.89; I8 -2.35 0.61 2.96; Cu(s) 1.30 -1.54 0.02; Cu(s) 1.29 2.89 0.01; Cu(s) -2.52 0.67 0.04"}}, "notes": ["SiI3CH3* is taken as it lands from the gas, with no full bond from its Si to the slab. A form with one may be much lower, and may be the one in which it lands on another face.", "Past the top further bonds part, to give CH3* + SiI* + 2 I*, so the path doesn't end at the equation's products, and any backward rate follows only from detailed balance.", "In RPBE the reactant lies above the free molecule at this structure, so that method's rates here mean little.", "In RPBE the top lies below the reactants or the products, so the barrier is only the rise to the higher of those."], "run_times": ["a search for a fragment's poses with the learned potential PET-MAD (72 atoms): 477 s on 16 vCPUs (AMD EPYC).", "a search for a step's saddles with the learned potential PET-MAD (72 atoms): 3,958 s on 16 vCPUs (AMD EPYC).", "rev-vdW-DF2 search for a saddle and its ends in our DFT code, with the learned potential PET-MAD choosing the steps (72 atoms): 4,689 s on 16 vCPUs (AMD EPYC).", "rev-vdW-DF2 relaxation of a slab in our DFT code (64 atoms): 33 s on 16 vCPUs (AMD EPYC).", "rev-vdW-DF2 single point on a slab in our DFT code, with a search for lower electronic states, 3 runs (64 to 72 atoms): 22 to 477 s each on 16 vCPUs (AMD EPYC).", "r²SCAN+rVV10 single point on a slab in our DFT code, with a search for lower electronic states, 2 runs (64 to 72 atoms): 210 to 332 s each on 16 vCPUs (AMD EPYC).", "optB88-vdW single point on a slab in our DFT code, with a search for lower electronic states, 2 runs (64 to 72 atoms): 73 to 86 s each on 16 vCPUs (Intel Xeon).", "RPBE single point on a slab in our DFT code, with a search for lower electronic states, 2 runs (64 to 72 atoms): 50 to 110 s each on 16 vCPUs (AMD EPYC, Intel Xeon).", "searches for saddles and their ends with a learned potential, and not DFT (72 atoms): 18 s on one shared H100.", "rev-vdW-DF2 force constants of an adsorbate by finite differences in our DFT code, 2 runs (72 atoms): 319 to 1,118 s each on 16 vCPUs (AMD EPYC, Intel Xeon)."]}